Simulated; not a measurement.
{"formula": "RaAcCuTe3", "space_group": "Cmcm", "property": "electric field gradients and quadrupole couplings", "method": {"name": "r²SCAN+rVV10", "program": "dft", "known_error": "In our tests on 74 crystals, 83 quadrupole couplings of various elements lay typically 10% from the measured ones, and within 25% four times in five, though small ones can be far off."}, "notes": ["The gradients are for atoms at rest. Vzz is the tensor's principal value of largest size. A coupling is the size of eQVzz/h, for the isotope's tabulated quadrupole moment Q (Stone, IAEA, INDC(NDS)-0833, 2021). A site's number counts its element's sites in the structure's order.", "Spin–orbit coupling is left out, which can move the gradients at and beside Te. In our tests it moved some heavy elements' by next to nothing, and Bi's in Bi₂Se₃ by over half.", "We haven't compared a gradient at Ra and Ac with measurement, so the known error doesn't cover it.", "The remaining notes are on the crystal's structure and ground state.", "Nearly all the compounds of Ra from which the hull is built are copies of like elements' compounds, so a missing competing phase is likelier than usual.", "r²SCAN+rVV10 puts Cu's and Ag's filled d levels too high, so such a compound's gap is typically 0.6 to 1.1 eV too narrow, and can close.", "With spin–orbit coupling a gap in r²SCAN+rVV10 is usually too narrow, so it needn't be nearer the real one than the gap without."], "caution": "Some of these results are doubtful; see the notes after them.", "structure": {"cell": {"a": 4.648, "b": 15.04, "c": 12.288}, "sites": [["Ra", "4c", 0, 0.255, 0.25], ["Cu", "4c", 0, 0.5378, 0.25], ["Ac", "4a", 0, 0, 0], ["Te", "4c", 0, 0.935, 0.25], ["Te", "8f", 0, 0.3574, 0.5754]], "relaxed_in": "r²SCAN+rVV10", "starting_structure": "a guess, made by putting other elements into another crystal's structure, with its cell estimated from like compounds, by learned potentials and a fit to DFT's volumes"}, "values": {"sites": {"Ra": {"Vzz_1e21_V_per_m2": -7.54, "asymmetry": 0.75}, "Cu": {"Vzz_1e21_V_per_m2": -1.49, "asymmetry": 0.12, "Vzz_axis": "along c", "isotope": "63Cu", "quadrupole_coupling_size_MHz": 7.92, "highest_NQR_line_MHz": 3.97}, "Ac": {"Vzz_1e21_V_per_m2": -5.05, "asymmetry": 0.94}, "Te1": {"Vzz_1e21_V_per_m2": 16.1, "asymmetry": 0.97}, "Te2": {"Vzz_1e21_V_per_m2": 15.9, "asymmetry": 0.18}}}, "ground_state": {"method": "r²SCAN+rVV10", "program": "dft", "energy_above_hull_meV_per_atom": 26, "magnetic_order": "none"}, "notes_on_the_results": {"notes": ["By Löwdin's projections, Cu's d orbitals hold 9.84 electrons, and dxy + dx²−y² − (dxz + dyz)/2 − dz² is +0.02, with z along the axis of Vzz. These counts move charge from anions to cations, so they compare only between sites with like neighbours, and to about 0.03 electron. A positive imbalance makes Vzz more positive, but uneven p orbitals, which aren't counted, often outweigh it.", "Where the asymmetry is near 1, Vzz's sign and axis say little.", "The remaining notes are on the crystal's structure and ground state.", "Another structure of this formula, one built by analogy with a form of BaLaCuTe₃, in space group Pnma, lies 24 meV per atom below the crystal."]}, "run_times": {"this_property": ["r²SCAN+rVV10 single point with electric field gradients (12 atoms, 96 k-points): 89 s on 4 vCPUs (Intel Xeon).", "r²SCAN+rVV10 single point (12 atoms, 96 k-points): 3.5 min on 4 vCPUs (Intel Xeon).", "Together these used 20 vCPU-minutes."]}}